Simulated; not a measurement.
{"formula": "Cu2ZnSnS4", "space_group": "I-4", "property": "point defect", "of": {"defect": "Al on Zn's site"}, "method": {"name": "HSE06 supercell at one k-point, with the atoms held where r²SCAN left them after a search in PBEsol, and corrected for its size", "program": "VASP 6.6.1, with our DFT code for the band gap and the permittivities, and pydefect 0.10.1 for the correction", "known_error": "Twenty donors' levels were 0.13 eV from measured ones on average, but the eight deeper than 0.1 eV were 0.3 off and the worst 1.2."}, "notes": ["A DX centre isn't ruled out, since the search has missed that deep state of charge −1 in other such donors. Only the nearest neighbours are listed, so longer bonds may be left out.", "A shallow level's depth isn't the hybrid's own, since the model takes its mass and permittivity from the study in r²SCAN.", "The remaining notes are on the crystal's structure and ground state.", "r²SCAN puts Cu's and Ag's filled d levels too high, so such a compound's gap is typically 0.6 to 1.1 eV too narrow, and can close."], "caution": "Some of these results are doubtful; see the notes after them.", "structure": {"cell": {"a": 5.414, "c": 10.823}, "sites": [["Cu", "2a", 0, 0, 0], ["Cu", "2c", 0, 0.5, 0.25], ["Zn", "2b", 0, 0, 0.5], ["Sn", "2d", 0, 0.5, 0.75], ["S", "8g", 0.2422, 0.2642, 0.3791]], "relaxed_in": "r²SCAN", "starting_structure": "a measured one from the Crystallography Open Database"}, "values": {"host_band_gap_eV": 1.31, "stable_charges": [1, 0], "transition_levels": [{"charges": "+1/0", "above_valence_band_eV": 1.29, "below_conduction_band_eV": 0.02, "kind": "shallow donor"}]}, "ground_state": {"method": "r²SCAN", "program": "our DFT code", "energy_above_hull_meV_per_atom": 2, "magnetic_order": "none"}, "notes_on_the_results": {"notes": ["Charges from +1 to −1 were calculated, in a supercell of 48 atoms whose images lie 10.1 Å apart. There, at one mean-value k-point, away from Γ, VASP relaxed seven defect structures with PBEsol, and then, with r²SCAN, the best at each charge that the defect held. A relaxation stops, often at its first step in the second functional, once it is predicted to gain under 4 meV more in the first or 8 meV in the second, and that gain is counted. One that runs out of steps may have up to 50 meV left. The size correction (after Kumagai and Oba) uses a static permittivity of 10.8 to 11.3 by axis, from our DFT code's perturbation theory with r²SCAN. That functional gives this crystal a direct gap of only 0.48 eV, so the permittivity is a rough one, from a coarse k-mesh that avoids the points of high symmetry.", "VASP then ran HSE06 on two of the defect's structures and on the perfect cell, with the atoms held. Those are the states that were stable in r²SCAN or might become so, and the hybrid hasn't tested any other charge. The valence-band top is the perfect cell's highest level, moved by r²SCAN's step from its k-point to the true top, and the gap of 1.3 eV is HSE06's by our DFT code. These values leave out spin–orbit coupling, which hardly changes the ground state's gap.", "As the Fermi level rises through the gap, the defect's charge goes from +1 to 0. (+1/0) is shallow: no deeper state of its electron was found, and a hydrogen-like model with a calculated band mass of 0.15 free-electron masses binds it by roughly 0.017 eV. No negative state was found to be stable in the gap.", "Counting from the valence-band top, the study from r²SCAN's energies, in the same gap, has (+1/0) shallow, about 0.017 eV from the conduction-band bottom by a hydrogen-like model.", "At a charge of +1, it has 4 S at 2.28 Å, where Zn had 4 S at 2.34 Å."]}, "run_times": {"this_property": ["Our DFT code, HSE06 single point with band energies (8 atoms, 5×5×5 k-mesh, bands at 1 k-point): 61 s on 16 vCPUs (AMD EPYC).", "Our DFT code, r²SCAN single point with band energies (8 atoms, 128 k-points, bands at 4 k-points): 10 s on 4 vCPUs (AMD EPYC).", "Our DFT code, r²SCAN DFPT permittivity and Born charges with their ground state (8 atoms, 4×4×4 k-mesh): 4.4 min on 4 vCPUs (AMD EPYC).", "Our DFT code, r²SCAN DFPT Γ-point phonons with their ground state (8 atoms, 4×4×4 k-mesh): 4.3 min on 16 vCPUs (AMD EPYC).", "pydefect, finite-size charge corrections, 8 runs: 2 to 4 s each on 4 vCPUs (Intel Xeon), summing to 24 s.", "Its runs, timed or not, include those on the perfect crystal, and the semilocal search for the defect's structures."]}}